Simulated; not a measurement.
{"series": "Loss of a proton from M(IV) with 1 × acetate, at a net charge of +2", "what_changes": "the element M", "about": "These values are gathered from the members' own records, and the series may have further members that aren't given here. A pair of members is compared in the methods that have both. The methods disagree on it if two put it in opposite orders, each by more than any stated margin, and it's otherwise too close to tell if one is within that margin. Signs are counted likewise. A percentage is null where the mean size is within the margin. Agreement between methods doesn't show that they're right.", "quantities": [{"quantity": "pKa, with 12 outer waters", "methods_and_checks": ["Single points in def2-TZVPD and SMD water, with any CCSD(T) in a local approximation (DLPNO) and near its basis limit, on B3LYP-D4's structures and vibrations of the lowest forms that a learned potential proposed, at 25 °C. Any CCSD(T) has ωB97M-V's outer waters. All methods share their arrangements, which scatter by about 6 kJ/mol a solute, so small differences between members may be chance. Against 183 pKa values of complexes and oxoacids that were measured, or follow from measured constants, ωB97M-V's values with 12 outer waters were 1.6 powers of ten off on average (26% of their mean size), with a mean error of −0.3. The other methods' average misses were: PBE0-D3(BJ) 2.2, r²SCAN-D4 2.6, CCSD(T) 2.1 (on 81). Between like-charged cases that differ only in the ion or the ligand, the 1548 changes were off by 55% of their measured mean size, and 90% of the 1221 of a power of ten or more had the right sign. Within one oxidation state, the 563 changes were off by 80% of their measured mean size, and 85% of the 362 of a power of ten or more had the right sign. The check of ωB97M-V, whose marks were 2 powers of ten, 50% and 85%, was missed. ", {"for": ["Ti"], "about": "The local approximation can err more for a metal's oxo ions than for other species. On seven such reactions it was within 0.04 eV of canonical CCSD(T) for four, and off by 1.0, 2.2 and 2.3 powers of ten for the rest, the last being for HMnO₄'s pKa with no outer waters, which it puts at −2.0 against the canonical −4.3 (about 50% off)."}], "members": [{"member": "Ti", "note": "[TiO(C₂H₄O₂)(H₂O)₄]²⁺ ⇌ [TiO(C₂H₃O₂)(H₂O)₄]⁺ + H⁺.", "ωB97M-V": -2.5, "PBE0-D3(BJ)": -1.4, "r²SCAN-D4": -3.6, "CCSD(T)": -2.2}, {"member": "Zr", "note": "[Zr(C₂H₃O₂)(OH)(H₂O)₅]²⁺ + H₂O ⇌ [Zr(C₂H₃O₂)(OH)₂(H₂O)₅]⁺ + H⁺.", "ωB97M-V": 3.8, "PBE0-D3(BJ)": 3.5, "r²SCAN-D4": 1.9, "CCSD(T)": 4.4}, {"member": "Hf", "note": "[Hf(C₂H₃O₂)(OH)(H₂O)₄]²⁺ + H₂O ⇌ [Hf(C₂H₃O₂)(OH)₂(H₂O)₄]⁺ + H⁺.", "ωB97M-V": 3.7, "PBE0-D3(BJ)": 4.3, "r²SCAN-D4": 2.4, "CCSD(T)": 4.8}], "agreement": {"margin": 0.5, "all methods": {"on_each_member's_sign": {"agree": 3, "disagree": 0}, "on_each_pair's_order": {"agree": 2, "disagree": 0, "too_close_to_tell": 1}}, "PBE0-D3(BJ) against ωB97M-V": {"on_each_member's_sign": {"agree": 3, "disagree": 0}, "on_each_pair's_order": {"agree": 2, "disagree": 0, "too_close_to_tell": 1}, "mean_difference": 0.467, "mean_absolute_difference_as_percent_of_the_mean_size": 20.0, "mean_absolute_difference_in_changes_between_members_as_percent_of_their_mean_size": 22.2}, "r²SCAN-D4 against ωB97M-V": {"on_each_member's_sign": {"agree": 3, "disagree": 0}, "on_each_pair's_order": {"agree": 2, "disagree": 0, "too_close_to_tell": 1}, "mean_difference": -1.43, "mean_absolute_difference_as_percent_of_the_mean_size": 43.0, "mean_absolute_difference_in_changes_between_members_as_percent_of_their_mean_size": 12.7}, "CCSD(T) against ωB97M-V": {"on_each_member's_sign": {"agree": 3, "disagree": 0}, "on_each_pair's_order": {"agree": 2, "disagree": 0, "too_close_to_tell": 1}, "mean_difference": 0.667, "mean_absolute_difference_as_percent_of_the_mean_size": 20.0, "mean_absolute_difference_in_changes_between_members_as_percent_of_their_mean_size": 12.7}}}, {"quantity": "pKa, with no outer waters", "methods_and_checks": ["Single points in def2-TZVPD and SMD water, with any CCSD(T) in a local approximation (DLPNO) and near its basis limit, on B3LYP-D4's structures and vibrations of the lowest forms that a learned potential proposed, at 25 °C. Each species' form was chosen by ωB97M-V, allowing for outer waters, and so needn't be its lowest without them, or in another method. Against 184 pKa values of complexes and oxoacids that were measured, or follow from measured constants, ωB97M-V's values with no outer waters were 3.7 powers of ten off on average (61% of their mean size), with a mean error of −1.6. The other methods' average misses were: PBE0-D3(BJ) 3.7, r²SCAN-D4 3.6, LC-ωPBE-D3(BJ) 3.8, CCSD(T) 4.3 (on 98). Between like-charged cases that differ only in the ion or the ligand, the 1583 changes were off by 91% of their measured mean size, and 87% of the 1256 of a power of ten or more had the right sign. Within one oxidation state, the 564 changes were off by 118% of their measured mean size, and 85% of the 363 of a power of ten or more had the right sign. The check of ωB97M-V, whose marks were 2 powers of ten, 50% and 85%, was missed. ", {"for": ["Ti"], "about": "The local approximation can err more for a metal's oxo ions than for other species. On seven such reactions it was within 0.04 eV of canonical CCSD(T) for four, and off by 1.0, 2.2 and 2.3 powers of ten for the rest, the last being for HMnO₄'s pKa with no outer waters, which it puts at −2.0 against the canonical −4.3 (about 50% off)."}], "members": [{"member": "Ti", "note": "[TiO(C₂H₄O₂)(H₂O)₄]²⁺ ⇌ [TiO(C₂H₃O₂)(H₂O)₄]⁺ + H⁺.", "ωB97M-V": -7.7, "PBE0-D3(BJ)": -4.8, "r²SCAN-D4": -7.8, "LC-ωPBE-D3(BJ)": -4.3, "CCSD(T)": -5.8}, {"member": "Zr", "note": "[Zr(C₂H₃O₂)(OH)(H₂O)₅]²⁺ + H₂O ⇌ [Zr(C₂H₃O₂)(OH)₂(H₂O)₅]⁺ + H⁺.", "ωB97M-V": 2.3, "PBE0-D3(BJ)": 4.1, "r²SCAN-D4": 2.6, "LC-ωPBE-D3(BJ)": 5.4, "CCSD(T)": 4.5}, {"member": "Hf", "note": "[Hf(C₂H₃O₂)(OH)(H₂O)₄]²⁺ + H₂O ⇌ [Hf(C₂H₃O₂)(OH)₂(H₂O)₄]⁺ + H⁺.", "ωB97M-V": 0.3, "PBE0-D3(BJ)": 3.9, "r²SCAN-D4": 1.2, "LC-ωPBE-D3(BJ)": 4.3, "CCSD(T)": 3.0}], "agreement": {"margin": 0.5, "all methods": {"on_each_member's_sign": {"agree": 2, "disagree": 0, "too_close_to_tell": 1}, "on_each_pair's_order": {"agree": 2, "disagree": 0, "too_close_to_tell": 1}}, "PBE0-D3(BJ) against ωB97M-V": {"on_each_member's_sign": {"agree": 2, "disagree": 0, "too_close_to_tell": 1}, "on_each_pair's_order": {"agree": 2, "disagree": 0, "too_close_to_tell": 1}, "mean_difference": 2.77, "mean_absolute_difference_as_percent_of_the_mean_size": 80.6, "mean_absolute_difference_in_changes_between_members_as_percent_of_their_mean_size": 18.0}, "r²SCAN-D4 against ωB97M-V": {"on_each_member's_sign": {"agree": 2, "disagree": 0, "too_close_to_tell": 1}, "on_each_pair's_order": {"agree": 3, "disagree": 0}, "mean_difference": 0.367, "mean_absolute_difference_as_percent_of_the_mean_size": 12.6, "mean_absolute_difference_in_changes_between_members_as_percent_of_their_mean_size": 10.0}, "LC-ωPBE-D3(BJ) against ωB97M-V": {"on_each_member's_sign": {"agree": 2, "disagree": 0, "too_close_to_tell": 1}, "on_each_pair's_order": {"agree": 3, "disagree": 0}, "mean_difference": 3.5, "mean_absolute_difference_as_percent_of_the_mean_size": 101.9, "mean_absolute_difference_in_changes_between_members_as_percent_of_their_mean_size": 9.0}, "CCSD(T) against ωB97M-V": {"on_each_member's_sign": {"agree": 2, "disagree": 0, "too_close_to_tell": 1}, "on_each_pair's_order": {"agree": 3, "disagree": 0}, "mean_difference": 2.27, "mean_absolute_difference_as_percent_of_the_mean_size": 66.0, "mean_absolute_difference_in_changes_between_members_as_percent_of_their_mean_size": 8.0}}}]}